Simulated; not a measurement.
{"formula": "Ca2SbF", "space_group": "Cmce", "property": "effective masses", "method": {"name": "r²SCAN+rVV10 without spin–orbit coupling or phonons, as the bare bands' conductivity masses, averaged over each edge's carriers at 300 K", "program": "The DFT code and BoltzTraP2 26.3.1", "known_error": "In our tests against HSE06 with spin–orbit coupling, r²SCAN's mean masses were 8% off for the electrons of 12 semiconductors and 13% off for the holes of nine, which were mostly too light."}, "notes": ["A carrier's mass is the harmonic mean over directions.", "The distance to the next band is the least at one k-point, among the states within 0.1 eV of the edge.", "Spin–orbit coupling on its heavy atoms can change the masses markedly.", "Coordinates of k are in the reciprocal axes of the conventional cell.", "The remaining notes are on the crystal's structure and ground state.", "The gap in r²SCAN+rVV10 is typically 20 to 30% too narrow, by our tests."], "structure": {"cell": {"a": 6.708, "b": 13.406, "c": 8.82}, "sites": [["Ca", "8e", 0.25, 0.1541, 0.25], ["Ca", "8f", 0, 0.1148, 0.6081], ["Sb", "8f", 0, 0.1668, 0.9416], ["F", "8f", 0, 0.0569, 0.3593]], "relaxed_in": "r²SCAN+rVV10", "starting_structure": "a calculated one from the Alexandria database"}, "values": {"electron_mass_mₑ": 1.0, "electron_masses_by_direction_mₑ": {"along c": 0.52, "along a": 1.1, "along b": 8.6}, "electron_density_of_states_mass_mₑ": 1.5, "effective_density_of_conduction_states_at_300_K_per_cm3": 4.4e+19, "conduction_bottom_at": "Γ", "distance_to_the_next_conduction_band_eV": 0.16, "hole_mass_mₑ": 0.39, "hole_masses_by_direction_mₑ": {"along a": 0.25, "along c": 0.37, "along b": 0.95}, "hole_density_of_states_mass_mₑ": 0.42, "effective_density_of_valence_states_at_300_K_per_cm3": 6.9e+18, "valence_top_at": "zone-boundary point k = (0, 1, 0)", "distance_to_the_next_valence_band_eV": 0.82}, "ground_state": {"method": "r²SCAN+rVV10", "program": "dft", "energy_above_hull_meV_per_atom": 83, "magnetic_order": "none"}, "run_times": {"this_property": ["r²SCAN+rVV10 single point with band energies, 6 runs (16 atoms, 24 k-points): from 10 s (bands at 34 k-points) to 24 s (bands at 320 k-points) on 16 vCPUs (AMD EPYC), summing to 1.7 min.", "BoltzTraP2, band interpolation and Boltzmann transport (16 atoms, 4 bands, 462 irreducible k-points): 14 s on 4 vCPUs (AMD EPYC).", "Together these used 28 vCPU-minutes."]}}